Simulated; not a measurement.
{"formula": "BaNd2MnS5", "space_group": "I4/mcm", "property": "band gap and magnetic moments under pressure", "method": {"name": "r²SCAN, from cells of slightly less and more volume with the shape and atoms relaxed, at 0 K", "program": "our DFT code", "known_error": "In our tests of r²SCAN on nine mostly stiff crystals without moments, the gap's dE/d ln V was on average 1.0 eV from the measured one and its dE/dP 7 meV per GPa, though a soft crystal's error per GPa can be many times that, and those tests say nothing of a magnet's slopes; none of those tests used our PAW files with 4f in the core."}, "notes": ["With 4f held in the core, the band edges are those of the other electrons, and the real crystal may have a 4f level between them.", "The remaining notes are on the crystal's structure and ground state.", "Nd is calculated as trivalent, with its 4f electrons held in the core, so their moment and levels are left out. Its PAW file is pslibrary's, regenerated with an added f projector that was set by agreement with VASP.", "r²SCAN can choose the wrong magnetic order, or give one to a crystal that really has none."], "caution": "The crystal's structure or ground state is in some doubt; see the notes after the results.", "structure": {"cell": {"a": 7.911, "c": 13.772}, "sites": [["Ba", "4a", 0, 0, 0.25], ["Nd", "8h", 0.1618, 0.6618, 0], ["Mn", "4b", 0, 0.5, 0.25], ["S", "4c", 0, 0, 0], ["S", "16l", 0.1509, 0.6509, 0.3668]], "relaxed_in": "r²SCAN", "starting_structure": "a measured one from the Crystallography Open Database"}, "values": {"gap_slope_with_pressure_meV_per_GPa": -43.4, "gap_slope_with_log_volume_eV": 2.74, "least_direct_gap_slope_with_log_volume_eV": 1.86, "log_moment_slope_with_log_volume": 0.09, "hydrostatic_bulk_modulus_GPa": 63.1}, "ground_state": {"method": "r²SCAN", "program": "our DFT code", "energy_above_hull_meV_per_atom": 8, "band_gap_eV": 1.41, "magnetic_order_without_4f_moments": "antiferromagnetic"}, "notes_on_the_results": {"notes": ["With 2% less and more volume (steps of 0.02 in ln V), and the shape and atoms relaxed, in the same magnetic order, the pressure changes by +1.32 and −1.21 GPa, which is a bulk modulus of 63.1 GPa. Each 1% of volume changes a by 0.33% and c by 0.34%.", "The r²SCAN gap changes by −55 meV when squeezed and by +55 meV when stretched, so dE/d ln V is 2.74 eV and dE/dP is −43.4 meV per GPa.", "The least direct gap changes by −37 meV when squeezed and by +37 meV when stretched, so its dE/d ln V is 1.86 eV and its dE/dP is −29.4 meV per GPa.", "The integral of the spin density's size, which is 0.55 μB per atom, changes by −0.20% when squeezed and by +0.18% when stretched, so d ln m/d ln V is 0.09.", "The remaining notes are on the crystal's structure and ground state.", "Without a U, the gap in r²SCAN of a compound with moments on an open d shell can be several times too narrow."]}, "run_times": {"this_property": ["Our DFT code, r²SCAN relaxation in a fixed cell, 5 runs (18 atoms, 5×5×5 k-mesh, spin-polarised): from 24 s (1 step) to 61 s (3 steps) on 16 vCPUs (AMD EPYC), summing to 3.9 min.", "Our DFT code, r²SCAN single point with band energies, 3 runs (18 atoms, 5×5×5 k-mesh, bands at 33 k-points, spin-polarised): 30 to 39 s each on 16 vCPUs (AMD EPYC), summing to 1.7 min.", "Together these used 89 vCPU-minutes."]}}